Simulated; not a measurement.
{"formula": "InAs", "space_group": "F-43m", "property": "point defect", "of": {"defect": "La on In's site"}, "method": {"name": "DD-RSH-CAM supercell at one k-point, with the atoms relaxed from where r²SCAN+rVV10 left them after a search in PBEsol, and corrected for its size, with r²SCAN+rVV10's changes of energy in a larger supercell of 128 atoms", "program": "VASP 6.6.1, with our DFT code for the band gap and the permittivities, our DFT code for the step to the valence-band top, and pydefect 0.10.1 for the correction", "known_error": "This sort of defect wasn't checked systematically, but donors' levels deeper than 0.1 eV were 0.4 eV from measured ones on average, and anion vacancies' 0.2 eV; those tests had no larger supercell and no relaxation in the hybrid. This method failed a later check on impurities in Ge, which was that check's only host with a gap under 1 eV. It missed 3 of 7 measured levels, and we allowed at most a fifth. With each missed one put at a band edge, it was off by 30% of the gap on average, and a guess of mid-gap by 38%. That leaves out 23 more, which it hadn't settled or hadn't been run for. Any check of this hybrid's levels against measurement, here or in the notes, used r²SCAN's step from the supercell's highest filled level to the valence-band top. None was repeated with the hybrid's own step, which is used here. That step is calculated in our DFT code, and is taken to be the same in VASP."}, "notes": ["Those differ slightly, which adds to the error of any difference between the runs, and can by itself fail a check.", "Charges from +2 to −2 were calculated, in a supercell of 54 atoms whose images lie 12.9 Å apart. There, at one mean-value k-point, away from Γ, VASP relaxed 15 defect structures with PBEsol, and then, with r²SCAN+rVV10, the best at each charge that the defect held. A relaxation stops, often at its first step in the second functional, once it is predicted to gain under 4 meV more in the first or 8 meV in the second, and that gain is counted. One that runs out of steps may have up to 50 meV left. The size correction (after Kumagai and Oba) uses a static permittivity of 14.9, from our DFT code's perturbation theory with r²SCAN. That functional gives this crystal a direct gap of only 0.15 eV, so the permittivity is a rough one, from a coarse k-mesh that avoids the points of high symmetry.", "Where La has a partly filled d or f shell, its levels are less sure, since its starting structures and spins come from semilocal functionals, and a hybrid too can misplace such a shell.", "An electron that might trap itself beside it wasn't sought. Only the nearest neighbours are listed, so longer bonds may be left out."], "caution": "Some of these results are doubtful; see the notes after them.", "values": {"host_band_gap_eV": 0.47, "stable_charges": [0], "further_charges_may_be_stable": true, "transition_levels": []}, "structure": {"cell": {"a": 6.082}, "sites": [["In", "4a", 0, 0, 0], ["As", "4c", 0.25, 0.25, 0.25]], "relaxed_in": "r²SCAN+rVV10", "starting_structure": "a measured one from the Crystallography Open Database"}, "ground_state": {"method": "r²SCAN+rVV10", "program": "our DFT code", "energy_above_hull_meV_per_atom": 0, "magnetic_order": "none"}, "notes_on_the_results": {"notes": ["VASP then relaxed the perfect cell and three of the defect's structures in DD-RSH-CAM, on the same lattice but without dispersion forces. The perfect cell's atoms hardly moved. The valence-band top is the perfect cell's highest level, moved by DD-RSH-CAM's own step from its k-point to the true top, and the gap of 0.5 eV is DD-RSH-CAM's by our DFT code. The step from the perfect cell's highest filled level to the valence-band top is 0.14 eV, by two DD-RSH-CAM runs in our DFT code on r²SCAN+rVV10's structures: the perfect supercell at its one k-point, and the crystal's own cell on a k-mesh. Having only one k-point shifts that level, usually downwards through the exact exchange, and counting the step from it cancels that error. DD-RSH-CAM's share of exact exchange falls from 100% at short range to 7% at long range, which is the inverse of the crystal's electronic permittivity, and is half way between at 0.4 Å.", "A carrier is widely spread in the hybrid. In so small a cell its exchange with itself and the size correction then make its level too deep, so that isn't settled.", "A charge of +1 isn't counted, since its last carriers are probably the band's own, which only so small a cell holds near the defect.", "With r²SCAN+rVV10, VASP also relaxed the states that are stable or nearly so in a larger supercell, of 128 atoms whose images lie 17.2 Å apart, and corrected them likewise. That changed their energies by +0.06 eV at +2, +0.04 eV at +1 and +0.11 eV at 0. DD-RSH-CAM wasn't run in that cell, and its energies at those charges are given the same changes.", "As the Fermi level rises through the gap, the defect's charge seems to go from +1 to 0. (+1/0) isn't settled, and came out 0.13 eV above the valence-band top and 0.34 eV below the conduction-band bottom. No negative state was found to be stable in the gap.", "Counting from the valence-band top, the study from r²SCAN+rVV10's energies, in HSE06's gap of 0.4 eV, has no level in the gap.", "At a charge of 0, it has 4 As at 2.80 to 3.23 Å, where In had 4 As at 2.63 Å, and lies 1.2 Å off the site. At a charge of +1, with one unpaired electron and 75% of the atoms' spin on three As and one La, it has 4 As at 2.86 to 2.95 Å, where In had 4 As at 2.63 Å, and lies 0.9 Å off the site.", "The defect's own relaxation in DD-RSH-CAM gained 0.02 eV at +2, 0.03 eV at +1 and 0.05 eV at 0. At a charge of +1 a carrier has a wide orbital, which in so small a cell gains up to 0.12 eV too much by exchange with itself, so it may be bound that much less.", "The functionals r²SCAN+rVV10, HSE06 and DD-RSH-CAM agree that this defect stays neutral, with no donor or acceptor level. Further charges may be stable in HSE06 and DD-RSH-CAM. These results aren't independent: each hybrid starts from r²SCAN+rVV10's structures and spins and tries no other charge, and r²SCAN+rVV10 takes HSE06's band edges.", "The remaining notes are on the crystal's structure and ground state.", "In r²SCAN+rVV10, a gap as narrow as this crystal's is often half the real one, or less."]}, "run_times": {"this_property": ["Our DFT code, r²SCAN DFPT permittivity and Born charges with their ground state (2 atoms, 9×9×9 k-mesh, 14×14×14 k-mesh for the density and further k-points of its own for the field's response): 18 s on 4 vCPUs (Intel Xeon).", "Our DFT code, RPA@r²SCAN dielectric matrix at one q-point with its ground state (2 atoms, 2×2×2 k-mesh, 505 empty bands, 150 eV screening cutoff): 3 s on 4 vCPUs (Intel Xeon).", "Our DFT code, DD-RSH-CAM single point (2 atoms, 7×7×7 k-mesh): 9 s on 16 vCPUs (Intel Xeon).", "Our DFT code, DD-RSH-CAM's screened stand-in single point with band energies, 2 runs (2 atoms, 7×7×7 k-mesh): 13 s (bands at 1 k-point) and 17 s (bands at 2 k-points) on 16 vCPUs (Intel Xeon).", "Our DFT code, r²SCAN single point, 2 runs (2 atoms): 2 s (6×6×6 k-mesh) and 6 s (9×9×9 k-mesh) on 4 vCPUs (AMD EPYC 9R45).", "Our DFT code, r²SCAN single point with band energies, 4 runs (2 atoms, 7×7×7 k-mesh): from 3 s (bands at 2 k-points) to 5 s (bands at 4 k-points) on 4 vCPUs, summing to 16 s.", "Our DFT code, HSE06 single point with band energies, 2 runs (2 atoms, 7×7×7 k-mesh): 5 s (bands at 1 k-point) and 17 s (bands at 2 k-points) on 16 vCPUs (AMD EPYC).", "Our DFT code, r²SCAN DFPT permittivity and Born charges with their ground state (2 atoms, 5×5×5 k-mesh): 16 s on 4 vCPUs (Intel Xeon Platinum 8488C).", "Our DFT code, r²SCAN DFPT Γ-point phonons with their ground state (2 atoms, 5×5×5 k-mesh): 31 s on 4 vCPUs (Intel Xeon Platinum 8259CL).", "pydefect, finite-size charge corrections, 18 runs: 2 to 3 s each on 4 vCPUs, summing to 37 s.", "Our DFT code, DD-RSH-CAM single point of the perfect supercell for the step to the valence-band top (54 atoms, 1 k-point): 84 s on 16 vCPUs (Intel Xeon).", "Our DFT code, DD-RSH-CAM single point with band edges for the step to the valence-band top (2 atoms, 392 k-points): 31 s on 16 vCPUs (Intel Xeon).", "Its runs, timed or not, include those on the perfect crystal, and the semilocal search for the defect's structures."]}}